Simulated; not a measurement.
{"formula": "Sr4Mn3O10", "space_group": "Cmce", "property": "band gap", "method": {"name": "HSE06, without phonons or spin–orbit coupling", "program": "dft", "known_error": "In our tests on 44 magnetic insulators of 3d metals, HSE06 missed the measured gap, mostly an edge of absorption, by 0.7 eV on average, and was usually too wide."}, "notes": ["Excitations within a partly filled d shell can absorb light far below this gap.", "Coordinates of k are in the reciprocal axes of the conventional cell.", "The remaining notes are on the crystal's structure and ground state.", "r²SCAN+U can choose the wrong magnetic order, or give one to a crystal that really has none."], "caution": "The crystal's structure or ground state is in some doubt; see the notes after the results.", "structure": {"cell": {"a": 5.477, "b": 12.416, "c": 12.589}, "sites": [["Sr", "8f", 0, 0.0319, 0.3581], ["Sr", "8f", 0, 0.239, 0.1146], ["Mn", "4a", 0, 0, 0], ["Mn", "8f", 0, 0.1297, 0.8477], ["O", "8e", 0.25, 0.3828, 0.25], ["O", "8f", 0, 0.0363, 0.1461], ["O", "8f", 0, 0.2259, 0.3454], ["O", "16g", 0.2285, 0.1088, 0.9634]], "relaxed_in": "r²SCAN+U (U = 1.7 eV on Mn)", "starting_structure": "a calculated one from the Materials Project"}, "values": {"band_gap_eV": 3.79, "gap_type": "direct", "valence_top_at": "Γ", "conduction_bottom_at": "Γ", "least_direct_gap_eV": 3.79, "sizes_of_the_largest_moments_within_atomic_spheres_μB": {"Mn": 2.56}}, "ground_state": {"method": "r²SCAN+U", "program": "dft", "energy_above_hull_meV_per_atom": 4, "band_gap_eV": 2.57, "magnetic_order": "antiferromagnetic"}, "notes_on_the_results": {"notes": ["The conduction bands are as low at a point near k = (0.17, 0, 0.5), to within 0.01 eV.", "The remaining notes are on the crystal's structure and ground state.", "The crystal's relaxation began in space group P222_1 with 68 atoms in the primitive cell, and ended within 0.03 Å of the higher symmetry of space group Cmce.", "In rougher runs, whose k-points may differ, another magnetic order lies only 1.1 meV per Mn above the one that is given, and has a gap in r²SCAN+U that is about 0.5 eV narrower."]}, "run_times": {"this_property": ["HSE06 single point with band energies (34 atoms, 24 k-points, bands at 4 k-points, spin-polarised): 2.7 min on 16 vCPUs (AMD EPYC)."]}}